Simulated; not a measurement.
{"material": "amorphous Ti₅₃Hf₂₇Mg₂₀ oxide", "family": "amorphous high-κ oxides", "design": {"base": "Ti", "second": "Hf", "second_percent": 27, "third": "Mg", "third_percent": 20, "fourth": null, "fourth_percent": 0, "nitrogen": 0}, "nominal_atomic_percent": {"Hf": 9.64, "Mg": 7.14, "O": 64.29, "Ti": 18.93}, "method": "One cell of this glass, which learned potentials quenched from the melt and DFT then relaxed. One cell's values scatter about the glass's. Springs kept the hot anions from pairing. So fast a quench leaves more disorder than a real glass has, and the composition may really crystallise or unmix. VASP then calculated the cells in r²SCAN+rVV10 at one k-point, without spin. A cell counts as relaxed if no force is over 0.15 eV/Å. A learned potential proposes how the ions follow a strain or a field, and directions in which it slides are pinned. That can leave one cell's modulus a fifth too high. The moduli are Voigt's averages, an upper bound. Neighbours are counted within 1.32 times the cation's usual distance to its three nearest anions, and their means are over the cations. The mean bond length averages each kind of bond's median. The formation energy is from the elements' crystals and molecules, whose runs had their own cutoff and k-meshes, with no correction. The electrons' responses are plain r²SCAN's. The spectrum is of independent electrons on a finer mesh, with the empty bands raised by HSE06's shift. Tauc's line is fitted where α is 30,000 to 200,000 per cm, and no gap is given where it ends well below the cells' lowest transitions. The index is at 633 nm, from ε∞ in a finite field, with that spectrum's dispersion.", "check_against_measurements": {"summary": "Against measurements on dense films and bulk glasses of oxides and oxynitrides, this method's mean error, and its root-mean-square error in a change, were: density 1% low and 5% (45 cases); Young's modulus 18% low and 21% (29 cases); index 1% high and 3% (34 cases); dielectric constant κ 3% low and 37% (76 cases); Tauc gap 13% low and 23% (31 cases, and 1 with no value). Over amorphous materials of all sorts, they were 1% high and 2% for 50 bond lengths, and 1% high and 13% for 53 coordination numbers. No formation energy or thermal conductivity was compared.", "properties": {"density": {"bar": "met", "least_change_taken_as_resolved": "12%"}, "Young's modulus": {"bar": "missed, with an error in a change of 21% (23% among films), against a bar of 11% and 64% for predicting no change", "least_change_taken_as_resolved": "26%"}, "refractive index": {"bar": "missed, with an error in a change of 4.1% among films, against a bar of 3.5% and 19% for predicting no change", "least_change_taken_as_resolved": "7%"}, "dielectric constant κ": {"bar": "missed, with an error in a change of 37% (45% among films), against a bar of 15% and 90% for predicting no change", "least_change_taken_as_resolved": "57%"}, "Tauc gap": {"bar": "missed, with an error in a change of 23%, against a bar of 9% and 39% for predicting no change", "least_change_taken_as_resolved": "26%"}, "mean bond length": {"bar": "missed, with an error in a change of 2.7% among films, against a bar of 2% and 22% for predicting no change", "least_change_taken_as_resolved": "4%"}, "mean coordination number": {"bar": "missed, with an error in a change of 13% (15% among films), against a bar of 10% and 69% for predicting no change", "least_change_taken_as_resolved": "17%"}}}, "atoms_in_the_cell": {"Hf": 10, "Mg": 7, "O": 65, "Ti": 19}, "density_g_per_cm3": 5.499, "youngs_modulus_gpa": 116.71, "mean_coordination": 5.833, "mean_bond_length_angstrom": 2.01, "formation_energy_ev_per_atom": -3.374, "static_dielectric_constant": 22.603, "refractive_index": 2.181, "tauc_gap_ev": 4.132, "bulk_modulus_gpa": 108.763, "shear_modulus_gpa": 44.169, "electronic_dielectric_constant": 4.536, "hse06_gap_between_levels_at_gamma_ev": 4.152, "failures": [], "structure_from_the_learned_potential": {"cubic_cell_side_angstrom": 10.565, "positions_angstrom": {"Hf": [[9.465, 6.717, 5.245], [0.126, 4.265, 3.067], [6.209, 4.163, 9.598], [4.708, 1.265, 3.403], [6.312, 8.773, 5.062], [6.077, 2.283, 6.853], [1.139, 6.747, 7.99], [1.807, 8.712, 1.653], [10.437, 6.509, 0.296], [9.405, 4.228, 7.914]], "Mg": [[3.63, 6.549, 10.516], [7.573, 2.263, 1.868], [3.611, 4.753, 7.093], [3.754, 0.057, 5.995], [8.663, 1.494, 8.815], [9.882, 0.466, 1.504], [1.138, 2.004, 6.137]], "O": [[1.588, 4.408, 1.686], [2.605, 2.939, 7.327], [5.603, 0.224, 10.009], [10.058, 7.702, 9.216], [0.856, 2.746, 4.14], [3.315, 5.574, 4.102], [2.539, 0.806, 9.405], [4.972, 3.626, 8.028], [8.698, 1.052, 3.015], [10.12, 2.893, 6.827], [0.478, 5.787, 4.27], [1.83, 8.249, 3.7], [8.232, 5.001, 5.596], [4.935, 1.654, 5.343], [5.194, 9.293, 6.753], [10.535, 7.716, 1.873], [8.176, 6.783, 0.723], [9.888, 2.895, 9.498], [4.869, 9.935, 4.133], [4.665, 2.962, 10.395], [5.176, 8.264, 8.981], [2.668, 0.79, 4.383], [5.89, 4.237, 5.747], [7.671, 2.374, 5.409], [9.802, 4.768, 1.153], [8.729, 9.407, 1.053], [2.215, 3.314, 10.037], [0.556, 7.952, 6.004], [0.372, 5.21, 9.277], [9.572, 8.603, 4.15], [3.214, 2.231, 2.328], [7.192, 0.71, 7.701], [9.99, 6.0, 7.074], [7.593, 10.227, 5.281], [7.375, 5.694, 8.362], [5.056, 6.397, 6.778], [8.682, 6.375, 3.256], [7.544, 7.403, 5.977], [3.184, 6.248, 8.554], [6.326, 5.283, 2.995], [0.602, 9.749, 0.139], [7.27, 3.896, 0.717], [7.554, 3.188, 8.307], [6.014, 0.358, 2.037], [7.572, 9.143, 9.352], [8.587, 3.816, 3.09], [10.438, 0.42, 5.257], [8.173, 1.119, 0.231], [0.753, 10.332, 2.769], [5.13, 7.545, 3.821], [3.179, 8.038, 5.923], [7.137, 8.714, 3.139], [10.056, 10.544, 8.53], [4.067, 5.081, 1.35], [4.658, 1.028, 7.804], [6.108, 2.712, 3.184], [1.912, 0.216, 6.858], [3.454, 10.003, 1.943], [5.611, 6.003, 10.192], [2.186, 8.549, 8.334], [6.041, 8.5, 0.877], [3.775, 7.531, 1.779], [1.988, 5.699, 6.452], [1.764, 7.174, 0.197], [0.385, 2.155, 1.486]], "Ti": [[0.477, 3.445, 0.163], [3.288, 3.532, 0.999], [4.897, 8.98, 2.416], [9.557, 9.336, 9.799], [6.923, 10.334, 0.572], [7.045, 3.819, 4.365], [2.182, 6.786, 4.977], [8.676, 8.109, 2.479], [3.453, 2.273, 8.748], [5.932, 10.147, 8.362], [7.858, 5.236, 1.893], [6.597, 7.536, 10.034], [1.631, 1.413, 3.1], [4.009, 7.715, 7.556], [8.703, 0.928, 4.771], [1.479, 10.257, 8.498], [6.809, 5.797, 6.641], [4.546, 6.07, 2.92], [0.575, 9.352, 4.688]]}}, "structure_relaxed_by_dft": {"cubic_cell_side_angstrom": 10.564, "positions_angstrom": {"Hf": [[9.463, 6.707, 5.254], [0.117, 4.24, 3.047], [6.2, 4.161, 9.594], [4.696, 1.266, 3.393], [6.317, 8.782, 5.061], [6.083, 2.281, 6.853], [1.139, 6.744, 8.007], [1.815, 8.718, 1.655], [10.46, 6.506, 0.316], [9.389, 4.231, 7.902]], "Mg": [[3.631, 6.548, 10.512], [7.586, 2.265, 1.88], [3.612, 4.755, 7.093], [3.765, 0.093, 6.006], [8.653, 1.491, 8.82], [9.886, 0.479, 1.504], [1.134, 2.004, 6.14]], "O": [[1.56, 4.477, 1.635], [2.603, 2.932, 7.33], [5.619, 0.233, 10.023], [10.089, 7.708, 9.231], [0.874, 2.756, 4.143], [3.327, 5.568, 4.098], [2.538, 0.787, 9.395], [4.964, 3.618, 8.025], [8.707, 1.048, 3.027], [10.1, 2.884, 6.813], [0.459, 5.769, 4.264], [1.818, 8.247, 3.709], [8.246, 4.985, 5.619], [4.941, 1.658, 5.339], [5.182, 9.293, 6.747], [10.542, 7.724, 1.886], [8.181, 6.778, 0.716], [9.868, 2.898, 9.489], [4.879, 9.941, 4.132], [4.634, 2.977, 10.382], [5.191, 8.276, 8.973], [2.681, 0.789, 4.387], [5.902, 4.233, 5.747], [7.659, 2.368, 5.402], [9.768, 4.768, 1.153], [8.732, 9.403, 1.059], [2.19, 3.285, 10.04], [0.563, 7.939, 6.013], [0.361, 5.21, 9.291], [9.583, 8.597, 4.168], [3.195, 2.243, 2.324], [7.194, 0.701, 7.705], [9.993, 6.008, 7.087], [7.609, 10.226, 5.292], [7.391, 5.674, 8.36], [5.05, 6.369, 6.808], [8.663, 6.384, 3.254], [7.534, 7.383, 5.947], [3.173, 6.241, 8.557], [6.324, 5.281, 2.985], [0.605, 9.76, 0.146], [7.25, 3.891, 0.716], [7.543, 3.181, 8.302], [6.012, 0.363, 2.041], [7.583, 9.133, 9.353], [8.588, 3.814, 3.089], [10.465, 0.43, 5.233], [8.194, 1.112, 0.245], [0.759, 10.335, 2.754], [5.139, 7.55, 3.808], [3.197, 8.009, 5.904], [7.144, 8.741, 3.142], [10.055, 10.551, 8.537], [4.063, 5.089, 1.345], [4.657, 1.02, 7.807], [6.109, 2.705, 3.177], [1.91, 0.202, 6.844], [3.453, 10.016, 1.963], [5.606, 6.007, 10.172], [2.199, 8.548, 8.314], [6.047, 8.5, 0.876], [3.777, 7.532, 1.777], [1.982, 5.691, 6.452], [1.777, 7.199, 0.187], [0.351, 2.207, 1.523]], "Ti": [[0.45, 3.46, 0.145], [3.262, 3.546, 1.0], [4.903, 8.981, 2.421], [9.558, 9.334, 9.804], [6.931, 10.329, 0.594], [7.045, 3.808, 4.354], [2.176, 6.75, 4.969], [8.696, 8.122, 2.506], [3.45, 2.273, 8.756], [5.923, 10.152, 8.368], [7.86, 5.246, 1.868], [6.598, 7.542, 10.023], [1.624, 1.403, 3.113], [4.003, 7.721, 7.538], [8.719, 0.932, 4.786], [1.471, 10.249, 8.49], [6.807, 5.787, 6.639], [4.561, 6.066, 2.913], [0.597, 9.336, 4.717]]}}, "run_times": ["melt and quench on the learned potential PET-MAD-S 1.6 (with VASP's single points, to correct its pressure), 6 runs (98 to 101 atoms): 5,715 to 6,112 s each on 4 vCPUs (AMD EPYC).", "r²SCAN+rVV10 relaxation in VASP, 6 runs (98 to 101 atoms): 290 to 2,368 s each on 16 vCPUs (AMD EPYC, Intel Xeon).", "r²SCAN response to a field in VASP, 4 runs (98 to 101 atoms): 852 to 1,739 s each on 16 vCPUs (AMD EPYC, Intel Xeon).", "r²SCAN+rVV10 force constants in VASP, 4 runs (98 to 101 atoms): 692 to 1,055 s each on 16 vCPUs (AMD EPYC, Intel Xeon).", "r²SCAN+rVV10 elastic constants in VASP, 6 runs (98 to 101 atoms): 1,073 to 1,873 s each on 16 vCPUs (AMD EPYC, Intel Xeon).", "HSE06 levels in VASP, 4 runs (98 to 101 atoms): 254 to 277 s each on 16 vCPUs (AMD EPYC).", "r²SCAN optical spectrum in VASP, 4 runs (98 to 101 atoms): 528 to 1,312 s each on 16 vCPUs (AMD EPYC, Intel Xeon)."]}